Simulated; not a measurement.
{"formula": "CaY12Co6", "space_group": "Im-3", "property": "magnetocrystalline anisotropy and orbital moments", "method": {"name": "r²SCAN with spin–orbit coupling, by second variation with a local stand-in for r²SCAN's exchange–correlation kernel in the spins' response", "program": "dft", "known_error": "We haven't tested its orbital moments against measurements."}, "notes": ["Orbital moments are means over a site's atoms, within atomic spheres, in second variation, and positive where parallel to the atom's spin.", "The finest k-mesh has 125 points, with 261 empty bands and a smearing of 0.1 eV.", "The remaining notes are on the crystal's structure and ground state.", "r²SCAN puts the magnetic metals Cr, Fe and Co too low in energy beside many of their compounds, so one that has been made can seem unstable, most of all where that element is among its competing phases.", "r²SCAN can give a metal moments that are too large, or that the real one lacks, and can choose the wrong order."], "structure": {"cell": {"a": 9.928}, "sites": [["Ca", "2a", 0, 0, 0], ["Y", "24g", 0, 0.1931, 0.3132], ["Co", "12e", 0.1099, 0, 0.5]], "relaxed_in": "r²SCAN", "starting_structure": "a calculated one from the Alexandria database"}, "values": {"anisotropy_constant_MJ_per_m3": null, "orbital_moments_μB": {"spins along a": {"Y": -0.004, "Co": 0.043}}}, "ground_state": {"method": "r²SCAN", "program": "dft", "energy_above_hull_meV_per_atom": 63, "magnetic_order": "ferrimagnetic"}, "notes_on_the_results": {"notes": ["Spin–orbit coupling is added to the collinear state by second variation. In r²SCAN the spin moments within atomic spheres are Ca 0.09, Y −0.12, Co 0.97 μB.", "The crystal and its order are cubic, so to second order in the coupling no direction is favoured. The fourth-order constant that is left isn't calculated. In a metal it is usually some hundredths of a MJ/m³, but can be much more where an atom has a large orbital moment."]}, "run_times": {"this_property": ["r²SCAN single point with force-theorem magnetic anisotropy (19 atoms, 5×5×5 k-mesh, spin-polarised): 51 s on 16 vCPUs (AMD EPYC)."]}}